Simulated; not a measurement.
{"formula": "Pr9Ga4", "space_group": "I4/m", "property": "magnetic ground state among collinear orders", "method": {"name": "r²SCAN", "program": "our DFT code", "known_error": "On metals with no moment on V to Ni or in an f shell in our tests, it told rightly whether a magnet has a net moment or is an antiferromagnet in 4 of 7, gave moments to 7 of 18 that have no magnetic order, and made weak magnets' moments several times too large. Its competing phases and elements may have used one too. Put on one zero, their energies agreed within 0.13 meV per atom in nine of ten, but about one magnetic run in fifty ended in another state."}, "notes": ["Pr is calculated as trivalent, with its 4f electrons held in the core, so their moment and levels are left out. Its PAW file is pslibrary's, regenerated with an added f projector that was set by agreement with VASP."], "structure": {"cell": {"a": 12.21, "c": 5.225}, "sites": [["Pr", "2a", 0, 0, 0], ["Pr", "8h", 0.0928, 0.3698, 0], ["Pr", "8h", 0.3149, 0.6141, 0], ["Ga", "8h", 0.1137, 0.7695, 0]], "relaxed_in": "r²SCAN", "starting_structure": "a calculated one from the Materials Project"}, "values": {"magnetic_order_without_4f_moments": "none", "kind_of_order_is_decided_in_this_method": true, "net_moment_without_4f_moments_μB_per_formula_unit": 0.0}, "ground_state": {"method": "r²SCAN", "program": "our DFT code", "energy_above_hull_meV_per_atom": 4}, "notes_on_the_results": {"notes": ["No lower state came from starting with parallel or opposed spins. The relaxation ended with a net 0.23 μB in its cell of 13 atoms, which counts as only a trace, so the final run had no spin."]}}